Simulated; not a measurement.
{"formula": "RhTiRuSe4", "space_group": "Cm", "property": "magnetic ordering temperature, exchange couplings and magnons", "method": {"name": "r²SCAN linear response, with a classical Monte Carlo", "program": "The DFT code and UppASD 6.0.2"}, "notes": ["The spins are turned slightly, with all the electrons free to relax, and the energy is mapped on E = −Σ J e·e over pairs of unit vectors, so a positive J favours parallel spins.", "The Curie–Weiss temperature is much rougher than an ordering temperature, and can have the wrong sign where couplings compete.", "A coupling's neighbours are the number of such pairs that an atom of its first site has, on average."], "caution": "Some of these results are doubtful; see the notes after them.", "values": {"curie_temperature_K": 23, "mean_field_temperature_K": 30, "curie_weiss_temperature_K": 30, "model_keeps_the_order": true, "magnon_bandwidth_meV": 69, "mean_spins_with_what_they_induce_μB": {"Ti": 0.34}, "chief_couplings": [{"pair": "Ti–Ti", "distance_Å": 3.64, "neighbours": 2, "J_meV": 1.56}, {"pair": "Ti–Ti", "distance_Å": 6.2, "neighbours": 2, "J_meV": 0.62}, {"pair": "Ti–Ti", "distance_Å": 6.89, "neighbours": 4, "J_meV": 0.57}, {"pair": "Ti–Ti", "distance_Å": 7.19, "neighbours": 4, "J_meV": 0.06}, {"pair": "Ti–Ti", "distance_Å": 7.29, "neighbours": 2, "J_meV": 0.21}, {"pair": "Ti–Ti", "distance_Å": 8.61, "neighbours": 4, "J_meV": 0.1}]}, "structure": {"cell": {"a": 12.771, "b": 3.643, "c": 6.2, "beta": 116.24}, "sites": [["Rh", "2a", 0, 0, 0], ["Ti", "2a", 0.4778, 0, 0.3819], ["Ru", "2a", 0.7207, 0, 0.6901], ["Se", "2a", 0.0993, 0, 0.7175], ["Se", "2a", 0.3708, 0, 0.6807], ["Se", "2a", 0.6302, 0, 0.2445], ["Se", "2a", 0.8431, 0, 0.1349]], "relaxed_in": "r²SCAN", "starting_structure": "a calculated one from the Open Quantum Materials Database"}, "ground_state": {"method": "r²SCAN", "program": "dft", "energy_above_hull_meV_per_atom": 61, "magnetic_order": "ferromagnetic", "kind_of_order_is_decided_in_this_method": false}, "notes_on_the_results": {"notes": ["No d or f shell in it has a moment of over 0.25 μB, so the model takes the atoms with the largest moments for its spins. Such moments needn't act as rigid spins, so its temperatures may be far off.", "In this calculation it is a metal.", "All of one atom's couplings add up to: Ti +7.80 meV. The model fades them out between 12 and 24 Å, and each sum is of the faded ones, though the chief couplings are given whole.", "In the model this order is stable against every small turn, so no spiral, canting or other order lies lower.", "Moments this small change their size as they turn, which the model leaves out, so the temperatures may be wrong by a factor of two or more.", "The magnons are from linear spin-wave theory without anisotropy, and the stiffness D of ħω = Dq² is 266 meV Å², the geometric mean of three principal values that run from 110 to 480. That is an exchange stiffness A of 0.28 pJ/m. But the long waves depend too much on distant couplings for that to be given as a value. The higher magnons would be broadened by the electrons' spin flips. The model holds these small moments at a fixed size, so its magnons may be far off.", "The response is on a k-mesh of 784 points, with a smearing of 0.1 eV.", "A metal's distant couplings converge slowly. In our test on 142 metals of up to 16 atoms, by the force theorem, a k-mesh 1.5 times as fine, with the couplings faded out by 36 Å, changed the mean-field temperature by a median 1%. It changed those stiffnesses and magnon speeds that we would give as values by a median 3%, and one in ten by over 14%, and it reversed the order's stability against small turns in 9 of the metals.", "The remaining notes are on the crystal's structure and ground state.", "The magnetic order is undecided, since the lowest states are too close to rank with confidence. DFT often gives a metal weak moments that the real one lacks, so this one's may not be real."]}, "run_times": {"this_property": ["r²SCAN single point (7 atoms, 120 k-points, spin-polarised, light settings): 19 s on 4 vCPUs (AMD EPYC).", "r²SCAN single point with exchange couplings (7 atoms, 784 k-points, spin-polarised): 4.8 min on 16 vCPUs (Intel Xeon).", "UppASD, classical Heisenberg Monte Carlo temperature scan with the model's ground state and spin waves (1 spin and 224 couplings per cell, supercells of some thousands of spins): 2.6 min on 2 vCPUs (AMD EPYC).", "Together these used 83 vCPU-minutes."]}}